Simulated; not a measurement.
{"formula": "LaPSe4", "space_group": "P2_1/m", "property": "core-level binding energy in X-ray photoemission", "of": {"line": "Se 3d5/2"}, "method": {"name": "HSE06 without the valence electrons' spin–orbit coupling, with a core electron taken out of one atom in a supercell of 24 atoms, and the valence electrons relaxed (ΔSCF)", "program": "dft", "known_error": "In our tests without moments, this calculation in HSE06 put 15 measured lines of elements past Ti too low by 0.4 to 2.8 eV, so only differences between one element's crystals should be set against measurements."}, "notes": ["The hole leaves the supercell charged. The DFT code adds 0.40 eV for its periodic images, with the electrons' permittivity of 5.0 to 6.6 that it gives in r²SCAN.", "Counted from the valence band's top, an energy tells as much of that top as of the atom's charge, and a spectrum that is counted from the Fermi level would lie higher.", "The sites of Se are numbered as the structure lists them, and a value without a site is the mean over its atoms.", "The energies are the calculation's own, with no measured line to set their scale. In the supercell, the DFT code's search for a lower state of the electrons was off. Satellites, vibrations and surfaces are left out.", "The remaining notes are on the crystal's structure and ground state.", "The gap in r²SCAN+rVV10 is typically 20 to 30% too narrow, by our tests."], "caution": "The crystal's structure or ground state is in some doubt; see the notes after the results.", "structure": {"cell": {"a": 6.877, "b": 6.819, "c": 7.355, "beta": 93.87}, "sites": [["La", "2e", 0.2149, 0.25, 0.435], ["P", "2e", 0.705, 0.25, 0.2842], ["Se", "2e", 0.4435, 0.25, 0.1047], ["Se", "2e", 0.6469, 0.25, 0.5808], ["Se", "4f", 0.1039, 0.0037, 0.7639]], "relaxed_in": "r²SCAN+rVV10", "starting_structure": "a calculated one from the Open Quantum Materials Database"}, "values": {"binding_energy_from_the_valence_band_top_eV": 52.65, "binding_energy_from_the_valence_band_top_by_site_eV": {"Se1": 52.41, "Se2": 52.86, "Se3": 52.65}, "counted_from": "the valence band's top"}, "ground_state": {"method": "r²SCAN+rVV10", "program": "dft", "energy_above_hull_meV_per_atom": 37, "magnetic_order": "none"}, "notes_on_the_results": {"notes": ["The same calculation in plain r²SCAN gives a mean of 53.88 eV. Part of that difference is the core's own, and alike in all of the element's crystals.", "The remaining notes are on the crystal's structure and ground state.", "The crystal's relaxation began in space group P-1 with 12 atoms in the primitive cell, and ended within 0.03 Å of the higher symmetry of space group P2_1/m.", "The crystal lies 37 meV per atom above another structure of this formula, one built by analogy with a form of LaPS₄, in space group I4_1/acd."]}, "run_times": {"this_property": ["HSE06 single point (12 atoms, 24 k-points): 16 s on 16 vCPUs (AMD EPYC).", "r²SCAN DFPT permittivity and Born charges with their ground state (12 atoms, 54 k-points, further k-points of its own for the field's response): 64 s on 16 vCPUs (Intel Xeon).", "pydefect, image-charge correction: 2 s on 4 vCPUs (AMD EPYC).", "HSE06 ΔSCF core-level binding energy from a ground state and a spin-polarised core-hole run, 3 runs (24 atoms, 12 k-points): 25 to 36 min each on 16 vCPUs, summing to 92 min.", "r²SCAN+rVV10 single point (12 atoms, 24 k-points): 15 s on 4 vCPUs (Intel Xeon).", "r²SCAN single point (12 atoms, 24 k-points): 12 s on 4 vCPUs (Intel Xeon).", "r²SCAN ΔSCF core-level binding energy from a ground state and a spin-polarised core-hole run, 3 runs (24 atoms, 12 k-points): 46 s to 1.8 min each on 16 vCPUs, summing to 4.0 min.", "Together these used 26 vCPU-hours."]}}